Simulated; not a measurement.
{"formula": "TaRuPdPt", "space_group": "Pmmm", "property": "Bader charges", "method": {"name": "r²SCAN, with Bader's analysis of the density", "program": "our DFT code", "known_error": "In our tests on over 100 crystals, our DFT code's and VASP's mean charges of an element differed by 0.01 e in the median, and by about 0.3 e at most, in perchlorates, where our DFT code's match a calculation with all the electrons."}, "notes": ["A Bader charge is not an oxidation state: in a salt it's usually smaller, and in an alloy it also counts how the atoms share the space.", "Our own script averages the atoms' charges, and gives any maximum of the density on a bond between two like atoms of a non-metal or metalloid to those atoms.", "Electrons between the atoms, as in an electride, count as an atom's unless the density has a maximum there.", "The values leave out spin–orbit coupling."], "structure": {"cell": {"a": 3.824, "b": 3.879, "c": 4.046}, "sites": [["Ta", "1a", 0, 0, 0], ["Ru", "1f", 0.5, 0.5, 0], ["Pd", "1g", 0, 0.5, 0.5], ["Pt", "1d", 0.5, 0, 0.5]], "relaxed_in": "r²SCAN", "starting_structure": "a calculated one from the Alexandria database"}, "values": {"mean_charges_e": {"Ta": 1.62, "Ru": -0.3, "Pd": -0.42, "Pt": -0.9}, "mean_basin_volumes_Å3": {"Ta": 12.3, "Ru": 15.3, "Pd": 14.8, "Pt": 17.6}}, "ground_state": {"method": "r²SCAN", "program": "our DFT code", "energy_above_hull_meV_per_atom": 55, "magnetic_order": "none"}, "run_times": {"this_property": ["Our DFT code, r²SCAN single point with Bader charges (4 atoms, 3,456 k-points): 35 s on 4 vCPUs (AMD EPYC)."]}}